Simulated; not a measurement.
{"subject": "Diffusion of one Re adatom on bare WC(0001), ending in W", "series": ["Adatoms on bare WC(0001), ending in W, in which the adatom changes", "Re adatoms on bare faces of compounds and semiconductors, in which the substrate changes"], "substrate": "The cell has W₄₈C₃₆ and one adatom, in 10.07 × 10.07 Å at 120°, and is 24.0 Å high. The slab was cut from the bulk crystal, with 7 atomic layers, and W outermost on both sides. The lowest 3 are held at the bulk's places. Its lattice constants are r²SCAN+rVV10's. The clean slab was relaxed in each semilocal method, also from one random shake, which found nothing lower by over 0.02 eV.", "method": {"r²SCAN+rVV10": "Plane-wave PAW in the DFT code, with a cutoff of 450 eV (the middle of a smooth one), 3 × 3 k-points centred on Γ, Gaussian smearing of 0.15 eV extrapolated to zero, and a dipole correction. Spin is collinear, with a free moment. Each site and saddle is converged to 0.03 eV/Å on DFT's own forces, and each saddle's DFT curvature along its path is negative or nearly zero, unless a doubt says otherwise. Forces had an SCF tolerance of 1e-6 eV an atom, which is looser than the default. Each energy had the default, and the program's search for lower electronic states.", "rev-vdW-DF2": "Converged in the same way in the same cell, with a cutoff of 420 eV. Its points began at r²SCAN+rVV10's, and it had no search of its own for other sites or paths.", "RPBE": "Converged in the same way in the same cell, with a cutoff of 420 eV. Its points began at r²SCAN+rVV10's, and it had no search of its own for other sites or paths.", "search": "The learned potential PET-MAD-S v1.6.0 and then PET-OMAD-S v1.0.0, corrected to this case's 12 r²SCAN+rVV10 points, proposed the structures. From 6 unlike places it found 2 sites and traced 2 paths between sites. Exchange with the surface's atoms isn't covered. Every energy here is DFT's, but which sites a saddle joins, and the stability of each point in other directions, rest on that corrected potential.", "left_out": "The energies have no zero-point or thermal part, and no spin–orbit coupling. The cell is neutral, and the surface has no defects but those named."}, "known_errors": ["Against 87 measured barriers on flat faces, mostly of metals, r²SCAN+rVV10's median error is 26% (0.08 eV), more often too high than too low, which misses our mark of 20%. Between cases that share an adatom or a substrate and differ by over 0.1 eV, it has the right order in 169 of 186 pairs, with a mean error of 47% of the mean difference. The measurements have errors too, and those of different laboratories sometimes differ severalfold. Only 9 of them aren't on metals (Ge(001), Si(001), TiO2(110), graphene), and there the median error is 31% (0.09 eV), or 26% in PBEsol.", "Against 26 measured adsorption energies of metal atoms, nearly all on metals, r²SCAN+rVV10's median error is 26% (0.53 eV; always guessing the measured median gives 15%), and it binds too strongly in 21. That misses our mark of 10%.", "A harder search from other starts, begun on another potential, was made for 19 random cases of this sort (4 slower ones, on the less symmetric faces above all, had not ended, and may do worse). It changed 1 of 18 barriers by over 0.03 eV (+0.12 eV), and 3 more had a value in only one of the searches. Rearranged structures are only met by chance, and it met one over 0.1 eV below the usual search's lowest in 4 of those cases. In one its lowest site was 0.1 eV (3%) lower.", "Thicker or wider slabs of this sort weren't tried with an adatom."], "meanings": "An adsorption energy is from the clean slab and the free atom, and is negative where the atom binds. A barrier for hopping is the highest saddle on the lowest route that was found from the adatom's lowest site to a copy of it, less that site's energy. A structure counts as rearranged, and not as a site, if an atom of the slab has left its place, or if the adatom lies over 2 Å below where it would touch the slab from above (by covalent radii).", "energies_eV": {"barrier for hopping, in the easiest direction": {"r²SCAN+rVV10": 0.655, "rev-vdW-DF2": 0.713, "RPBE": 0.683}, "adsorption energy": {"r²SCAN+rVV10": -6.269, "rev-vdW-DF2": -6.612, "RPBE": -5.611}}, "agreement_between_methods": ["The barrier for hopping spans 0.058 eV among these 3 methods, or 8% of their mean size.", "The adsorption energy spans 1.001 eV among these 3 methods, or 16% of their mean size.", "They agree on the sign of each energy that more than one of them gives."], "rates_per_second": {"about": "At 25, 100, 250 and 400 °C, for crossing one copy of that saddle from the site that its barrier counts from, by transition-state theory with no tunnelling or recrossing. Every method takes r²SCAN+rVV10's prefactors, which treat the adatom alone, on a held slab, as a quantum harmonic oscillator. The prefactors haven't been checked against measurements, and an error of 0.1 eV in a barrier changes a rate 49-fold at 25 °C and 5.6-fold at 400 °C.", "hopping, in the easiest direction": {"prefactor": "2.2e12, 2.2e12, 2.2e12, 2.2e12 (from vibrations of 2.9, 2.9 and 6.0 THz at the site, and 3.8 and 5.8 THz across the saddle)", "r²SCAN+rVV10": "1.9e1, 3.2e3, 1.1e6, 2.8e7", "rev-vdW-DF2": "2.0e0, 5.2e2, 3.0e5, 1.0e7", "RPBE": "6.4e0, 1.3e3, 5.9e5, 1.7e7", "fastest_over_slowest": "9.6, 6.1, 3.6, 2.7"}}, "routes_in_r²SCAN+rVV10": {"barrier for hopping, in the easiest direction": "Routes of this height span the whole plane. On the corrected potential one of them has 2 moves, of 1.7 and 1.7 Å, and advances by (0.0, 2.9) Å."}, "sites_and_saddles_in_r²SCAN+rVV10": {"lowest site": {"nearest_neighbours_A": "3 W at 2.47", "height_over_the_clean_slab's_outermost_atom_A": 1.85, "most_displaced_atom_of_the_slab": "W, by 0.05 Å", "adatom's_Bader_charge_e": -0.56, "adatom's_Hirshfeld_moment_muB": 0.0, "change_in_the_work_function_eV": -0.77, "atoms_around_the_adatom_A": "Re 0.00 0.00 0.00; W -1.69 0.00 -1.80; W 0.85 -1.47 -1.80; W 0.85 1.47 -1.80; C 0.00 0.00 -3.19; W -1.68 -2.91 -1.84; W -1.68 2.91 -1.84; W 3.36 0.00 -1.84"}, "saddle of the hop": {"energy_over_the_lowest_site_eV": 0.655, "nearest_neighbours_A": "2 W at 2.39", "height_over_the_clean_slab's_outermost_atom_A": 1.85, "most_displaced_atom_of_the_slab": "W, by 0.10 Å", "adatom's_Bader_charge_e": -0.65, "adatom's_Hirshfeld_moment_muB": 0.0, "change_in_the_work_function_eV": -0.83, "adatom's_rough_share_of_the_motion_along_the_path": 0.95, "atoms_around_the_adatom_A": "Re 0.00 0.00 0.00; W 1.41 -0.60 -1.83; W -1.22 0.92 -1.83; W -1.14 -1.97 -1.76; W 1.33 2.31 -1.79; C 0.52 0.89 -3.19; C 0.51 -2.03 -3.21; C -2.01 -0.57 -3.21; W -3.70 -0.58 -1.86; W 1.35 -3.50 -1.86"}, "other site 1": {"energy_over_the_lowest_site_eV": 0.536, "nearest_neighbours_A": "1 W at 2.47, 2 W at 2.48", "height_over_the_clean_slab's_outermost_atom_A": 1.84, "most_displaced_atom_of_the_slab": "C, by 0.05 Å", "adatom's_Bader_charge_e": -0.65, "adatom's_Hirshfeld_moment_muB": 0.41, "cell's_moment_muB": 0.96, "change_in_the_work_function_eV": -0.86, "atoms_around_the_adatom_A": "Re 0.00 0.00 0.00; W 1.70 0.00 -1.80; W -0.86 1.47 -1.80; W -0.86 -1.48 -1.80; C 0.84 1.46 -3.18; C 0.84 -1.46 -3.18; C -1.69 0.00 -3.18; W 1.68 2.93 -1.83; W 1.68 -2.93 -1.83; W -3.39 0.00 -1.83"}}, "clean_surface": {"work_function_eV": {"r²SCAN+rVV10": 5.18, "rev-vdW-DF2": 5.11, "RPBE": 4.81}, "top_layer's_d_band_centre_from_the_Fermi_level_eV": {"r²SCAN+rVV10": {"W": 0.45}}}, "free_atom": {"moment_muB": {"r²SCAN+rVV10": 5.0, "rev-vdW-DF2": 5.0, "RPBE": 5.0}}, "run_times": ["r²SCAN+rVV10 relaxation of a clean slab (84 atoms): 477 s on 16 vCPUs (Intel Xeon).", "search for sites and paths on the learned potential PET-MAD-S v1.6.0 (85 atoms): 148 s on 8 vCPUs (AMD EPYC).", "r²SCAN+rVV10 single points that steer the search in the DFT code, 3 runs (85 atoms): 13 to 16 s each on one H100.", "search for sites and paths on the learned potential PET-OMAD-S v1.0.0, corrected to the DFT points so far, 2 runs (85 atoms): 107 to 137 s each on 8 vCPUs (AMD EPYC, Intel Xeon).", "r²SCAN+rVV10 points that settle a minimum, and its search for lower states, in the DFT code, 2 runs (85 atoms): 33 to 60 s each on one H100.", "r²SCAN+rVV10 points that settle a saddle, and its search for lower states, in the DFT code (85 atoms): 66 s on one H100.", "r²SCAN+rVV10 single point of a clean slab, with the search for lower states, in the DFT code (84 atoms): 567 s on 16 vCPUs (AMD EPYC).", "r²SCAN+rVV10 states of a free atom in the DFT code (1 atoms): 34 s on 8 vCPUs (AMD EPYC).", "r²SCAN+rVV10 single points for the adatom's vibrations in the DFT code, 2 runs (85 atoms): 21 to 33 s each on one H100.", "rev-vdW-DF2 relaxation of a clean slab, 2 runs (84 atoms): 36 to 369 s each on 16 vCPUs (AMD EPYC).", "rev-vdW-DF2 single point of a clean slab, with the search for lower states, in the DFT code (84 atoms): 295 s on 16 vCPUs (AMD EPYC).", "rev-vdW-DF2 states of a free atom in the DFT code (1 atoms): 17 s on 8 vCPUs (AMD EPYC).", "rev-vdW-DF2 points that settle a minimum, and its search for lower states, in the DFT code (85 atoms): 28 s on one H100.", "rev-vdW-DF2 points that settle a saddle, and its search for lower states, in the DFT code (85 atoms): 34 s on one H100.", "RPBE relaxation of a clean slab, 2 runs (84 atoms): 22 to 275 s each on 16 vCPUs (AMD EPYC).", "RPBE single point of a clean slab, with the search for lower states, in the DFT code (84 atoms): 259 s on 16 vCPUs (AMD EPYC).", "RPBE states of a free atom in the DFT code (1 atoms): 10 s on 8 vCPUs (AMD EPYC).", "RPBE points that settle a minimum, and its search for lower states, in the DFT code (85 atoms): 29 s on one H100.", "RPBE points that settle a saddle, and its search for lower states, in the DFT code (85 atoms): 36 s on one H100."]}